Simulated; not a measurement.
{"formula": "PrAlGe", "space_group": "I4_1md", "property": "plasma frequency and Fermi velocity", "method": {"name": "r²SCAN", "program": "Our DFT code and BoltzTraP2 26.3.1", "known_error": "In our tests on 28 metals, its plasma frequencies missed the measured ones by 13% in the median and were mostly too high, most of all in the magnets Fe and FeSn, at 1.7 and 2.6 times the measured."}, "notes": ["BoltzTraP2 interpolated the bands from 6981 irreducible k-points. The sums over the Fermi surface are at 300 K, without spin–orbit coupling. The plasma frequency is Drude's, unscreened. All electrons are taken to have one mean free path λ, which isn't calculated. Correlations that make electrons heavier are left out.", "The remaining notes are on the crystal's structure and ground state.", "Pr is calculated as trivalent, with its 4f electrons held in the core, so their moment and levels are left out. Its PAW file is pslibrary's, regenerated with an added f projector that was set by agreement with VASP."], "caution": "Some of these results are doubtful; see the notes after them.", "structure": {"cell": {"a": 4.301, "c": 14.702}, "sites": [["Pr", "4a", 0, 0, 0], ["Al", "4a", 0, 0, 0.416], ["Ge", "4a", 0, 0, 0.5825]], "relaxed_in": "r²SCAN", "starting_structure": "a measured one from the Crystallography Open Database"}, "values": {"plasma_frequency_eV": 1.24, "rms_fermi_velocity_1e5_m_per_s": 5.1, "resistivity_times_mean_free_path_1e-16_ohm_m2": 177, "lowest_plasma_frequency_eV": 0.97, "highest_plasma_frequency_eV": 1.35, "resistivity_times_mean_free_path_along_best_axis_1e-16_ohm_m2": 155, "resistivity_times_mean_free_path_along_worst_axis_1e-16_ohm_m2": 244}, "ground_state": {"method": "r²SCAN", "program": "our DFT code", "energy_above_hull_meV_per_atom": 0, "magnetic_order_without_4f_moments": "none"}, "notes_on_the_results": {"notes": ["The plasma frequency is 1.35 eV in the ab plane and 0.97 along c, with a root mean square of 1.24. On their own k-mesh, these sums have 0.051 states per eV and atom at the Fermi level.", "The resistivity times λ is 155 × 10⁻¹⁶ Ω m² in the ab plane and 244 along c, with a harmonic mean of 177.", "In this method it has few carriers, whose number rests on a slight overlap of the bands, so these figures are only rough."]}, "run_times": {"this_property": ["Our DFT code, r²SCAN single point with band energies, 2 runs (6 atoms, 400 k-points): 13 s (bands at 60 k-points) and 19 s (bands at 161 k-points) on 4 vCPUs (Intel Xeon).", "Our DFT code, r²SCAN single point with band energies, 11 runs (6 atoms, 400 k-points): from 9 s (bands at 320 k-points) to 62 s (bands at 2,360 k-points) on 16 vCPUs (AMD EPYC), summing to 3.9 min.", "BoltzTraP2, band interpolation and Boltzmann transport, 5 runs (6 atoms): from 2 s (2 bands, 60 irreducible k-points) to 39 s (4 bands, 2,360 irreducible k-points) on 4 vCPUs (AMD EPYC), summing to 54 s.", "BoltzTraP2, band interpolation and Boltzmann transport (6 atoms, 4 bands, 6,981 irreducible k-points): 2.6 min on 32 vCPUs (AMD EPYC).", "Together these used 2.5 vCPU-hours."]}}